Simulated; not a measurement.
{"formula": "Li5V2N5", "space_group": "C2/m", "property": "phonon spectrum", "method": {"name": "harmonic phonons by finite displacements in r²SCAN", "program": "Our DFT code for the forces and phonopy 4.13 for the interpolation, with our own scripts for the force constants and sums", "known_error": "In our tests of r²SCAN, 11 of 136 crystals with a measured structure had an imaginary mode, and in 7 crystals whose lowest mode was at 20i to 73i cm⁻¹, VASP's lay within 9 cm⁻¹ of it."}, "notes": ["The force constants are from frozen waves at 14 distinct wavevectors, on a superlattice that is at least 12 Å across.", "The LO–TO splitting is from Born charges and ε∞ found by perturbation theory in our DFT code with r²SCAN.", "The optical frequencies at Γ are without the shift of the longitudinal modes.", "The zone's boundary is listed only where a wave doubles the cell.", "The dispersion's lines are in the reciprocal axes of the conventional cell, and run from Γ up to the wave that doubles the primitive cell. A point with * is interpolated, which is least sure for the lowest branches, and can make a real mode imaginary. At ζ = 0 the longitudinal modes have their shift for that direction.", "A negative frequency is an imaginary one.", "Wavevectors q are in the reciprocal axes of the conventional cell.", "The remaining notes are on the crystal's structure and ground state.", "The gap in r²SCAN is typically 20 to 30% too narrow, by our tests."], "caution": "Some of these results are doubtful; see the notes after them.", "structure": {"cell": {"a": 9.901, "b": 3.042, "c": 8.229, "beta": 108.44}, "sites": [["Li", "2a", 0, 0, 0], ["Li", "4i", 0.1579, 0, 0.5648], ["Li", "4i", 0.2436, 0, 0.8814], ["V", "4i", 0.46, 0, 0.7057], ["N", "2d", 0, 0.5, 0.5], ["N", "4i", 0.149, 0, 0.2983], ["N", "4i", 0.3951, 0, 0.1176]], "relaxed_in": "r²SCAN", "starting_structure": "a calculated one from the Alexandria database"}, "values": {"has_imaginary_modes": true, "most_imaginary_frequency_cm-1": -70, "most_imaginary_at": "q = (1, 0, 1/2)", "highest_frequency_cm-1": 1004, "optical_frequencies_at_gamma_cm-1": [136, 153, 159, 190, 250, 264, 290, 293, 296, 298, 317, 319, 339, 361, 372, 394, 401, 404, 409, 415, 428, 451, 469, 501, 513, 530, 572, 599, 649, 673, 811, 954, 972], "highest_longitudinal_frequency_at_gamma_cm-1": 1004, "frequencies_at_zone_boundary_cm-1": {"q = (1, 0, 1/2)": [-70, 115, 126, 174, 176, 179, 218, 237, 266, 284, 293, 305, 308, 325, 334, 339, 340, 343, 379, 386, 399, 403, 412, 440, 443, 473, 520, 532, 561, 577, 594, 667, 696, 837, 961, 990], "q = (1, 0, 0)": [-55, 55, 120, 157, 194, 212, 230, 255, 273, 284, 288, 288, 315, 317, 321, 322, 338, 359, 362, 386, 400, 402, 412, 429, 439, 507, 509, 531, 579, 584, 594, 654, 690, 860, 937, 995], "q = (0, 0, 1/2)": [67, 81, 81, 98, 145, 198, 210, 215, 259, 260, 278, 314, 315, 319, 340, 344, 368, 378, 391, 402, 408, 414, 414, 440, 459, 463, 511, 520, 559, 571, 599, 651, 679, 934, 971, 985], "q = (1/2, 1/2, 0)": [113, 186, 229, 240, 253, 270, 274, 290, 293, 294, 301, 331, 337, 354, 356, 369, 369, 381, 383, 392, 420, 435, 436, 478, 486, 494, 496, 502, 517, 611, 615, 624, 763, 792, 918, 919], "q = (1/2, 1/2, 1/2)": [143, 194, 210, 241, 248, 250, 272, 283, 286, 294, 315, 323, 337, 343, 364, 368, 370, 389, 393, 410, 416, 434, 450, 471, 471, 484, 493, 513, 518, 611, 618, 621, 734, 823, 917, 917]}, "dispersion_cm-1": {"(ζ, 0, 0)": {"ζ = 0": [0, 0, 0, 136, 153, 159, 190, 264, 267, 290, 293, 298, 299, 317, 319, 339, 372, 380, 394, 401, 408, 409, 415, 428, 469, 501, 513, 530, 555, 572, 599, 656, 673, 837, 972, 994], "ζ = 1/2": [-50, 80, 98, 128, 167, 185, 198, 258, 276, 280, 289, 298, 308, 316, 323, 346, 352, 361, 377, 398, 402, 406, 413, 427, 466, 494, 510, 531, 572, 575, 597, 653, 683, 846, 957, 995], "ζ = 5/6*": [-56, 63, 115, 157, 187, 207, 225, 254, 275, 285, 287, 289, 314, 318, 322, 324, 342, 359, 362, 388, 401, 403, 412, 427, 444, 506, 509, 531, 578, 582, 594, 654, 689, 857, 940, 995], "ζ = 1": [-55, 55, 120, 157, 194, 212, 230, 255, 273, 284, 288, 288, 315, 317, 321, 322, 338, 359, 362, 386, 400, 402, 412, 429, 439, 507, 509, 531, 579, 584, 594, 654, 690, 860, 937, 995]}, "(0, ζ, 0)": {"ζ = 0": [0, 0, 0, 136, 153, 163, 190, 250, 264, 290, 296, 298, 306, 317, 319, 345, 361, 372, 394, 401, 404, 414, 415, 428, 451, 469, 501, 513, 530, 599, 649, 673, 811, 820, 954, 972], "ζ = 1/2": [112, 195, 226, 242, 256, 269, 276, 279, 288, 296, 304, 321, 338, 345, 356, 369, 372, 384, 401, 409, 416, 420, 439, 473, 487, 493, 497, 499, 519, 611, 616, 623, 763, 792, 918, 919], "ζ = 1": [-55, 55, 120, 157, 194, 212, 230, 255, 273, 284, 288, 288, 315, 317, 321, 322, 338, 359, 362, 386, 400, 402, 412, 429, 439, 507, 509, 531, 579, 584, 594, 654, 690, 860, 937, 995]}, "(0, 0, ζ)": {"ζ = 0": [0, 0, 0, 136, 154, 159, 190, 252, 264, 290, 293, 298, 299, 317, 339, 357, 372, 382, 394, 401, 404, 409, 415, 428, 453, 476, 513, 530, 545, 572, 599, 656, 673, 934, 972, 984], "ζ = 1/4*": [37, 47, 85, 110, 137, 181, 196, 244, 261, 274, 281, 306, 311, 317, 340, 354, 368, 381, 395, 399, 401, 409, 414, 442, 455, 467, 512, 525, 553, 572, 599, 653, 676, 934, 971, 985], "ζ = 1/2": [67, 81, 81, 98, 145, 198, 210, 215, 259, 260, 278, 314, 315, 319, 340, 344, 368, 378, 391, 402, 408, 414, 414, 440, 459, 463, 511, 520, 559, 571, 599, 651, 679, 934, 971, 985]}}, "density_of_states": {"bin_width_cm-1": 100, "percent_of_modes": [2, 9, 18, 25, 21, 7, 8, 2, 2, 6, 0], "percent_imaginary": 0.2}, "mean_frequency_cm-1": null, "zero_point_energy_meV_per_atom": null, "vibrational_entropy_J_per_K_mol_atoms": null, "isochoric_heat_capacity_J_per_K_mol_atoms": null}, "ground_state": {"method": "r²SCAN", "program": "our DFT code", "energy_above_hull_meV_per_atom": 45, "magnetic_order": "none"}, "notes_on_the_results": {"notes": ["There are imaginary modes at 4 of the 14 wavevectors that were calculated. The lowest calculated mode is 70i cm⁻¹ at q = (1, 0, 1/2). It has 47% of its kinetic energy on V, 34% on N and 19% on Li, and moves the atoms mostly along b. Li moves furthest. So the crystal would distort at 0 K, unless zero-point motion prevents it. Heat can make such a structure stable, which harmonic phonons can't show.", "The sums over the modes don't count as values, since they need every mode to be real. With every imaginary mode, which is 0.2% of all, taken as a real one of the same size, the sums over the zone give a mean frequency of 420 cm⁻¹, a zero-point energy of 78.1 meV per atom, and at 298 K an entropy of 14.8 and a heat capacity of 17.8 J/(K·mol of atoms)."]}, "run_times": {"this_property": ["Our DFT code, r²SCAN single point, 223 runs: from 8 s (12 atoms, 256 k-points) to 2.0 min (48 atoms, 64 k-points) on 16 vCPUs (Intel Xeon), summing to 2.3 h.", "Our DFT code, r²SCAN DFPT permittivity and Born charges with their ground state (12 atoms, 120 k-points, further k-points of its own for the field's response): 11 s on 16 vCPUs (Intel Xeon).", "phonopy, phonon spectrum and thermal properties from given force constants (12 atoms): 21 s on 4 vCPUs (Intel Xeon).", "phonopy, phonon density of states from given force constants (12 atoms): 9 s on 4 vCPUs (Intel Xeon).", "phonopy, phonon dispersion from given force constants (12 atoms): 2 s on 4 vCPUs (Intel Xeon).", "Together these used 36 vCPU-hours."]}}